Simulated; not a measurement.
{"formula": "Sc8As3Se4S", "space_group": "R-3m", "property": "Bader charges", "method": {"name": "r²SCAN, with Bader's analysis of the density", "program": "our DFT code", "known_error": "In our tests on over 100 crystals, our DFT code's and VASP's mean charges of an element differed by 0.01 e in the median, and by about 0.3 e at most, in perchlorates, where our DFT code's match a calculation with all the electrons."}, "notes": ["A Bader charge is not an oxidation state: in a salt it's usually smaller, and in an alloy it also counts how the atoms share the space.", "Our own script averages the atoms' charges, and gives any maximum of the density on a bond between two like atoms of a non-metal or metalloid to those atoms.", "Electrons between the atoms, as in an electride, count as an atom's unless the density has a maximum there."], "structure": {"cell": {"a": 7.671, "c": 18.981}, "sites": [["Sc", "6c", 0, 0, 0.2452], ["Sc", "18h", 0.1651, 0.8349, 0.5773], ["As", "9d", 0.5, 0, 0.5], ["Se", "3a", 0, 0, 0], ["Se", "9e", 0.5, 0, 0], ["S", "3b", 0, 0, 0.5]], "relaxed_in": "r²SCAN", "starting_structure": "a calculated one from the Alexandria database"}, "values": {"mean_charges_e": {"Sc": 1.63, "As": -1.86, "Se": -1.46, "S": -1.65}, "mean_basin_volumes_Å3": {"Sc": 11.2, "As": 29.4, "Se": 29.6, "S": 26.0}}, "ground_state": {"method": "r²SCAN", "program": "our DFT code", "energy_above_hull_meV_per_atom": 18, "magnetic_order": "none"}, "run_times": {"this_property": ["Our DFT code, r²SCAN single point with Bader charges (16 atoms, 9×9×9 k-mesh): 23 s on 16 vCPUs (AMD EPYC)."]}}